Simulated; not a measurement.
{"formula": "Nb3GaC", "space_group": "Cmcm", "property": "dilute substitutional solute", "of": {"solute": "Sr"}, "method": {"name": "r²SCAN supercell, relaxed in a fixed cell and corrected for its strain", "program": "dft", "known_error": "In pure non-magnetic metals, plain r²SCAN missed 22 measured heats of solution by 0.13 eV on average and up to 0.5, 32 changes of volume by 0.6 Å³ and up to 3.8, with transition metals' the worst, and 18 bindings with a vacancy by 0.07 eV and up to 0.2, and all three heats at saturation were 0.3 to 0.7 eV too high; no compound was checked."}, "notes": ["One atom of Sr took the place of one of Nb or Ga or C in a supercell of 60 atoms that repeats every 9.9 Å, and the atoms were relaxed in the fixed cell. Each of four unlike sites was calculated.", "An element's sites are numbered in the order in which the structure lists them."], "caution": "Some of these results are doubtful; see the notes after them.", "structure": {"cell": {"a": 3.293, "b": 10.716, "c": 8.425}, "sites": [["Nb", "4c", 0, 0.0502, 0.25], ["Nb", "8f", 0, 0.3684, 0.0515], ["Ga", "4c", 0, 0.7444, 0.25], ["C", "4a", 0, 0, 0]], "relaxed_in": "r²SCAN", "starting_structure": "a calculated one from the Open Quantum Materials Database"}, "values": {"replaces": "Nb", "site": ["Nb", "8f", 0, 0.3684, 0.0515], "heat_of_solution_from_its_element_eV": 3.62, "chemical_potential_of_the_replaced_atom_for_that_heat_from_its_element_eV": -0.49, "heat_of_solution_at_saturation_eV": 3.98, "change_of_volume_Å3_per_solute_atom": 13.1}, "ground_state": {"method": "r²SCAN", "program": "dft", "energy_above_hull_meV_per_atom": 0, "magnetic_order": "none"}, "notes_on_the_results": {"notes": ["Its heat of solution on Nb2 is 3.62 eV, counted from fcc Sr (space group Fm-3m, ferromagnetic in r²SCAN, unlike the real metal; the moments lower that metal by about 8 meV per Sr atom). That is for the growth of the host that favours the solute most, with a chemical potential, counted from the element at 0 K, of −0.49 eV for Nb, in equilibrium with solid Nb₂GaC from the Materials Project. The heat would be 3.75 eV on Nb1, 5.51 eV on Ga and 8.86 eV on C, in the growth that favours each. So those differences needn't be site preferences. The Sr prefers the site of Nb2 to that of Ga by 2.54 eV where the host is grown poorest in Nb, the site of Nb2 to that of Ga by 1.40 eV where it is poorest in Ga, and the site of Nb2 to that of Ga by 1.41 eV where it is poorest in C. At saturation the heat on Nb2 is 3.98 eV, with chemical potentials, counted from the elements at 0 K, of −0.16 eV for Sr and −0.29 eV for Nb, in equilibrium with solid Nb₆C₅ from the Materials Project, solid Nb₂C from the Materials Project and solid Sr₈Ga₇ from the Materials Project. The higher the heat at saturation, the less dissolves.", "With the Sr on Nb2, relaxing moves the nearest atoms: 2 C by 0.16 Å outwards. The Sr ends 0.14 Å off the site, and as nearest neighbours has 2 C at 2.47 Å and 3 Ga at 2.76 to 2.91 Å. By the cell's stress and the host's bulk modulus, each atom of Sr would swell the crystal by 13.1 Å³, or 88% of a mean atom's volume. For the fixed cell's strain, 0.09 eV has been taken off its energy there. For a large misfit, larger cells changed the heats by up to 0.2 eV in our three tests, and may change them by more. This state has no moments, and no run started with one on the solute.", "On Nb1 the Sr would change the volume by +13.1 Å³, and has 2 C at 2.39 Å and 2 Ga at 2.75 Å. On Ga it would change the volume by +14.2 Å³, and has 9 Nb at 2.87 to 3.44 Å and 2 Ga at 3.20 Å. On C it would change the volume by +23.1 Å³, ends 0.94 Å off the site, and has 3 Nb at 2.38 to 2.45 Å and 1 Ga at 2.75 Å.", "No site between the atoms was calculated. Each cell was relaxed again after the Sr had been pushed 0.3 Å off its place, so that no symmetry could hold it. That lowered the cell's energy by 0.80 eV for the lone Sr on C, and the results above are for that form. A lower form may still have been missed. Zero-point motion and the entropy of vibrations are left out."]}, "run_times": {"this_property": ["Choice of a supercell: 2 s on 16 vCPUs (AMD EPYC).", "r²SCAN single point, 13 runs: from 14 s (10 atoms, 1,080 k-points) to 6.2 min (60 atoms, 180 k-points) on 16 vCPUs, summing to 24 min.", "r²SCAN relaxation in a fixed cell, 13 runs (60 atoms, 3×3×3 k-mesh): from 45 s (5 steps) to 4.3 min (11 steps) on 16 vCPUs, summing to 22 min.", "Together these used 12 vCPU-hours.", "Its runs, timed or not, include those on the perfect crystal, but not any shared ones behind its elements' energies and its competing phases."]}}